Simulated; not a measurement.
{"formula": "K2BiF5", "space_group": "Pnma", "property": "dielectric response", "method": {"name": "r²SCAN perturbation theory, at 0 K", "program": "dft", "known_error": "In our tests of r²SCAN on salts of Pb or Bi, without spin–orbit coupling, the static permittivity was typically 17% from the measured one and up to 68% (12 crystals), and no electronic permittivity under 10 was compared with a measurement."}, "notes": ["The indices and the reflectance, at normal incidence, hold well below the gap and above the vibrations, and the polarisability is by Clausius and Mossotti's relation. A single permittivity is a mean over directions, and the single index and the reflectance follow from the mean electronic permittivity. The principal indices are listed lowest first, and the birefringence is their spread.", "Tensors have x along a and y in the plane of a and b, and a Born tensor is that of the atom at its site's listed position, with a row for each direction of the field. An element's sites are numbered in the structure's order.", "The listed frequencies are harmonic, at Γ and transverse, with each degenerate set given once. Stability away from Γ wasn't calculated.", "The remaining notes are on the crystal's structure and ground state.", "Without spin–orbit coupling, the gap in r²SCAN of a compound of Pb, Bi or Po can be far wider than the real one, as it is in PbTe and Bi₂Te₃.", "With spin–orbit coupling a gap in r²SCAN is usually too narrow, so it needn't be nearer the real one than the gap without."], "caution": "The crystal's structure or ground state is in some doubt; see the notes after the results.", "values": {"static_permittivity": 9.09, "electronic_permittivity": 2.34, "ionic_permittivity": 6.75, "refractive_index": 1.53, "principal_refractive_indices": [1.505, 1.519, 1.563], "birefringence": 0.057, "reflectance_below_the_gap": 0.044, "electronic_polarisability_Å3_per_formula_unit": 10.2, "static_permittivity_tensor": [[6.73, 0, 0], [0, 13.6, 0], [0, 0, 6.94]], "electronic_permittivity_tensor": [[2.27, 0, 0], [0, 2.44, 0], [0, 0, 2.31]], "born_charges_e": [{"site": "K", "mean": 1.19, "tensor": [[1.2, -0.1, 0.08], [-0.06, 1.17, -0.08], [0.04, -0.11, 1.21]]}, {"site": "Bi", "mean": 3.87, "tensor": [[3.34, 0, 0.08], [0, 4.59, 0], [0.09, 0, 3.68]]}, {"site": "F1", "mean": -1.17, "tensor": [[-1.18, 0, 0.54], [0, -0.79, 0], [0.65, 0, -1.52]]}, {"site": "F2", "mean": -1.2, "tensor": [[-1.64, 0, -0.4], [0, -0.9, 0], [-0.44, 0, -1.07]]}, {"site": "F3", "mean": -1.19, "tensor": [[-0.91, 0, -0.36], [0, -0.83, 0], [-0.25, 0, -1.82]]}, {"site": "F4", "mean": -1.35, "tensor": [[-1.01, 0.18, -0.29], [0.07, -2.2, 0.18], [-0.29, 0.17, -0.85]]}], "infrared_active_frequencies_cm-1": [48, 54, 79, 98, 105, 109, 109, 122, 127, 129, 130, 138, 148, 152, 153, 170, 170, 171, 182, 186, 186, 224, 244, 245, 255, 260, 276, 290, 297, 313, 334, 357, 364, 428, 441], "permittivity_that_each_adds": [0.01, 0.01, 0.23, 0.04, 0.25, 0.24, 0.14, 0.08, 1.18, 0.09, 0.01, 0.0, 0.02, 0.02, 0.0, 0.51, 1.66, 0.18, 0.0, 0.08, 0.0, 0.44, 0.43, 0.75, 0.12, 0.04, 0.01, 0.09, 0.03, 0.04, 0.0, 0.04, 0.01, 0.02, 0.0], "other_optical_frequencies_cm-1": [42, 52, 54, 59, 66, 69, 71, 72, 79, 81, 83, 94, 106, 107, 113, 116, 120, 123, 126, 129, 131, 136, 139, 144, 145, 146, 147, 162, 163, 163, 170, 171, 175, 180, 185, 187, 190, 191, 200, 206, 221, 221, 224, 255, 274, 274, 285, 285, 291, 292, 315, 326, 326, 329, 337, 344, 407, 421], "highest_polar_longitudinal_frequency_cm-1": 442}, "structure": {"cell": {"a": 11.195, "b": 7.514, "c": 6.617}, "sites": [["K", "8d", 0.1689, 0.0022, 0.0078], ["Bi", "4c", 0.044, 0.25, 0.5682], ["F", "4c", 0.1713, 0.25, 0.3143], ["F", "4c", 0.2189, 0.25, 0.7256], ["F", "4c", 0.4933, 0.25, 0.5967], ["F", "8d", 0.0951, 0.5414, 0.6176]], "relaxed_in": "r²SCAN", "starting_structure": "a calculated one from the Materials Project"}, "ground_state": {"method": "r²SCAN", "program": "dft", "energy_above_hull_meV_per_atom": 0, "magnetic_order": "none"}, "notes_on_the_results": {"notes": ["Of the 6.75 that the ions add to the mean permittivity, 1.66 comes from the vibration at 170 cm⁻¹ (kinetic energy 72% F and 24% K), 1.18 from that at 127 cm⁻¹ (98% F) and 0.75 from that at 245 cm⁻¹ (80% F and 18% Bi). The lowest vibration that adds 0.1 or more is at 79 cm⁻¹ (60% K, 28% Bi and 13% F), and adds 0.23. The polar vibrations' mean frequency, weighted by what each adds and taken over inverse squares, is 150 cm⁻¹.", "The lowest optical vibration's kinetic energy is 68% Bi, 20% F and 13% K, and the highest one's 95% F.", "The structure's symmetry forbids piezoelectricity.", "The remaining notes are on the crystal's structure and ground state.", "Learned potentials relaxed some other structures of this formula and put them higher, and DFT didn't calculate them, so one may still be lower.", "The ground state's band edges weren't searched for again with spin–orbit coupling, so its gap with that may be too wide."]}, "run_times": {"this_property": ["r²SCAN DFPT Γ-point phonons, permittivity and Born charges with their ground state (32 atoms, 18 k-points, further k-points of its own for the field's response): 45 s on 16 vCPUs (AMD EPYC)."]}}